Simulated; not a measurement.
{"fragment": "HF", "formula": "HF", "face": "Mo₃Si(110)", "about": "Part of a network of reactions for the thermal atomic layer deposition of Mo3Si on itself. The slab was cut from the crystal at rev-vdW-DF2's lattice (a = 4.891 Å), and is 6.7 Å thick, with its lowest 44% of atoms held and Si outermost. In rev-vdW-DF2 it had the lowest surface energy of 15 endings of 5 low-index faces that aren't polar, each in its smallest cell, at chemical potentials midway between those of the film's equilibria with its two neighbouring solids. In rev-vdW-DF2's tests of this slab with Cl, CO and an adatom, a finer k-mesh than the energies' moved an energy of adsorption by up to 0.008 eV (0.5%), a wider cell (where the site was the same) by 0.005 eV (0.3%), and more held layers by 0.05 eV (3.1%), where the percentages are of those energies' mean size.", "method": "Plane-wave PAW DFT. rev-vdW-DF2 made the structures and vibrations, from starts that learned potentials proposed, and r²SCAN+rVV10, optB88-vdW and RPBE are single points on those structures. optB88-vdW is close kin to rev-vdW-DF2, so their agreement shows little, and RPBE has no dispersion, so it binds large fragments too weakly. A star marks what is adsorbed. Each fragment is alone in its cell on a clean face, where a film that grows is crowded and rough. Energies are electronic, with no zero-point energy unless they say so. The slab is Mo48Si24, with its lowest 32 atoms held, in a cell of 1.35 nm² by 22.5 Å, with a dipole correction. Its k-mesh is 2×2 shifted for structures and 3×3 shifted for energies, which are extrapolated from a Gaussian smearing of 0.2 eV. Each energy had a search for lower electronic states. rev-vdW-DF2's also tested for a magnet, and the other methods have spin only where it found one. Free molecules and solids were relaxed in rev-vdW-DF2 too, in cells and meshes of their own, and each method has one cutoff for them and the slab. Atoms count as bonded within 1.22 times the sum of their covalent radii plus 0.1 Å, and hollows of different stacking aren't told apart. Wavenumbers are with the slab held still, so by the reduced mass the stretch of a bond to one of its atoms is too low, by up to about half where that atom is much the lighter.", "search": "The learned potential PET-MAD relaxed 32 starts, which were made by docking it at random sites. It then tried 16 changes to the lowest. Another learned potential relaxed 48 more starts. DFT relaxed 5 of the proposed structures.", "known_errors": ["Against 9 binding energies of H, O and small molecules on Ru, Rh and Ir, derived from measurements, the mean absolute error was 0.33 eV (29% of the mean size) in rev-vdW-DF2, 0.49 (43%) in r²SCAN+rVV10, 0.33 (29%) in optB88-vdW and 0.29 (25%) in RPBE. In rev-vdW-DF2, all of them were too strong. RPBE's error is mostly that of NH₃ and two alkanes, which it binds too weakly or not at all. In rev-vdW-DF2, 7 differences between them of over 0.2 eV (0.61 on average) were 25% off, and 100% had the right sign. So rev-vdW-DF2 missed our pass mark (0.2 eV and 25%, with differences under 50% off and 85% right in sign). Trends between faces are barely tested. No measured case had a halogen, a precursor or a large ligand, or was on Mo or a compound.", "A random 75 early fragments were searched again, about three times as hard and from another seed. In rev-vdW-DF2 that found a state over 0.1 eV lower (3% of a mean formation energy) in 6 of them, by at most 0.8 eV. The larger ones among them had had about 50 to 65 starts on PET-MAD, where later ones have 112."], "adsorption_energy_eV": {"reaction": "HF(g) → HF*", "rev-vdW-DF2": -0.25, "r²SCAN+rVV10": -0.31, "optB88-vdW": -0.26, "RPBE": -0.01, "range": "0.30 eV, 145% of their mean size (0.06 eV without RPBE)", "signs": "too near zero to tell"}, "desorption": {"about": "Whole, by detailed balance with an ideal gas, assuming that every collision sticks with no barrier, on 15 sites a nm². It may react sooner. The adsorbate's atoms vibrate harmonically on a rigid slab, with imaginary modes and those under 50 cm⁻¹ raised to that, which understates the entropy of what is loosely bound.", "°C": [200, 300, 400], "rev-vdW-DF2_zero_point_change_on_adsorbing_eV": 0.03, "free_energy_of_adsorption_at_10_Pa_eV": {"rev-vdW-DF2": [0.7, 0.89, 1.08], "r²SCAN+rVV10": [0.64, 0.83, 1.02], "optB88-vdW": [0.69, 0.88, 1.07]}, "log10_rate_constant_per_s": {"rev-vdW-DF2": [11.7, 12.1, 12.3], "r²SCAN+rVV10": [11.1, 11.5, 11.8], "optB88-vdW": [11.6, 12.0, 12.2], "range": [0.6, 0.6, 0.5]}, "unbound_at_this_structure_or_too_weakly_bound_for_a_rate_in": ["RPBE"]}, "in_rev-vdW-DF2": {"bonded": "no bond to the slab", "bonds_to_the_slab_Å": "none, and the nearest contact is 2.70 Å", "own_bonds_Å": {"F1–H2": 0.95}, "bader_charge_e": -0.08, "bader_charges_e": {"F1": -0.74, "H2": 0.66}, "work_function_eV": {"clean": 4.7, "with_it": 4.88}, "largest_move_of_a_slab_atom_Å": 0.03, "wavenumbers_cm-1": "54 78 93 282 427 3483", "structure_Å": "F1 0.00 0.00 2.03; H2 -0.41 -0.58 1.39"}, "run_times": ["a search for a fragment's poses with the learned potential PET-MAD (74 atoms): 252 s on 16 vCPUs (AMD EPYC).", "relaxations with a learned potential, and not DFT (74 atoms): 11 s on one shared H100.", "rev-vdW-DF2 relaxation of a slab, 6 runs (72 to 74 atoms): 31 to 154 s each on 16 vCPUs (AMD EPYC).", "rev-vdW-DF2 single point on a slab, with a search for lower electronic states, 3 runs (72 to 74 atoms): 19 to 315 s each on 16 vCPUs (AMD EPYC).", "r²SCAN+rVV10 single point on a slab, with a search for lower electronic states, 2 runs (72 to 74 atoms): 95 to 191 s each on 16 vCPUs (AMD EPYC).", "optB88-vdW single point on a slab, with a search for lower electronic states, 2 runs (72 to 74 atoms): 30 to 57 s each on 16 vCPUs (AMD EPYC).", "RPBE single point on a slab, with a search for lower electronic states, 2 runs (72 to 74 atoms): 39 to 71 s each on 16 vCPUs (AMD EPYC).", "rev-vdW-DF2 force constants of an adsorbate by finite differences in the DFT code (74 atoms): 221 s on 16 vCPUs (AMD EPYC)."]}